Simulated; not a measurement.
{"film": "densified amorphous SiO₂", "gas": "Kr", "method": "Plane-wave PAW DFT in VASP 6.6.1, at Γ, in fixed periodic cells with one neutral molecule or atom of the gas. The learned potential PET-MAD-S 1.6, with D3, proposed the sites and paths, and chose the optimiser's steps. Any structure here was then relaxed on r²SCAN+rVV10's own forces, with a cutoff of 400 eV and VASP's standard PAW datasets for most non-metals. Those settings also gave the vibrations, and leave multiple bonds such as N₂'s about 1% too long. Energies are single points at those structures, with more accurate datasets and a cutoff of 600 eV, in r²SCAN+rVV10, rev-vdW-DF2, PBE0-D3(BJ) and r²SCAN. The last lacks long-range dispersion, and any of them may prefer another site or path than the first's. Spin is assumed to be absent. Energies have no zero-point or thermal term, unless they say so.", "cells": "The film is modelled by 5 periodic cells, with no surface, which were chosen from 12 for a low energy and a wide gap. Each was built from chosen groups, with no dangling bond, by Wooten, Winer and Weaire's bond switching on our own rough springs, at a chosen 2.7 g/cm³, so its chemistry is assumed, and a deposited film has more defects. The learned potential PET-MAD-S 1.6 then relaxed each, with or without a brief anneal, and kept whichever of 40 or more local disturbances lowered it, and r²SCAN+rVV10 relaxed it to zero stress. This case tried 5 of them, with their atoms relaxed again in VASP.", "check_against_measurements": "This case has no verdict of its own. r²SCAN+rVV10's medians, with zero-point energy, were compared with measurements by marks that were set beforehand. Plain, melt-quenched amorphous SiO₂ passes, against silica glass. For He, Ne, H₂, O₂, Ar and N₂ the barriers to diffusion are off by 0.11 eV (14%) on average, and the permeabilities, at 200 to 1,000 °C, by a factor of 5. With Kr too, the permeabilities' activation energies are off by 0.16 eV (19%). Ar's barriers are too high, and O₂'s and N₂'s too low. SiO₂ of ordinary density that was built by bond switching is too open: its permeabilities are about 30 times too high, and their activation energies just miss their mark of 25%. A looser set of four barriers to diffusion, whose real films may differ from these cells, is off by 44%, and misses its mark of 35%. He's in amorphous ZrSiO₄ is within 1%, and water's is too low by under 10% in SiO₂ and by about a quarter in porous SiCOH, but H₂'s in hydrogenated carbon is six times too high. Against membranes that probably have pores or defects, with no mark, the activation energies of He and H₂ in SiC:H are six to eight times too high, and in the most methylated SiCOH, He's is about 20% too high and CO₂'s a third of the measured one. So a deposited film may pass a gas far more easily than these cells do.", "known_errors": "These are of the barrier to permeation in r²SCAN+rVV10, with percentages of the values' mean size. A case's cells scatter by 0.42 eV (37%) on average, as a standard deviation, so a median of five is itself rough. In cells of 22 films, nearly all of light elements, eight k-points or single points in a second code (our DFT code) each moved it by under 0.01 eV (under 1%) on average. Relaxing at the final settings moved it by 0.02 eV (1%), mostly through one cell that fell by a fifth. In the learned potential, eight copies of the cell with one molecule lowered it by 0.04 eV (3%) on average, and by up to 0.12 eV, in the 20 that converged. A harder search from another seed gave the same value, to 0.03 eV, in 24 of 28 cells, a lower one in two, a higher one in one, and no path in one. ", "film_alone": {"atoms_in_a_cell": {"Si": 40, "O": 80}, "density_g_per_cm3": 2.55, "median_gap_at_Γ_eV": {"r²SCAN+rVV10": 6.13, "rev-vdW-DF2": 5.42, "PBE0-D3(BJ)": 8.2, "r²SCAN": 6.24}}, "definitions": "A cell's path is the lowest that was found on which the gas can go on without end, in any one direction, through the periodic film. A window is a narrow place between two voids, and a top is a maximum of the energy along a path. The barrier to permeation is the highest top's energy minus the free gas's, and is negative where the whole path lies below that. The barrier to diffusion is that top's energy minus the cell's lowest site's, for a gas that has come to equilibrium among the sites. The gas has to stay whole, with no new covalent bond, though it may bind to a metal's ion, and H₂O, NH₃, HF and H₂ to any cation. Nothing here includes pinholes, cracks, grain boundaries, pores wider than a cell or transport after a reaction, any of which can carry far more in a real film. The potential searched the windows, dropping any hop in which the gas reacts, and it alone shows that a path joins up. DFT converged those of its tops that could be the highest, and their rivals, and then relaxed to both sides of the highest. A ring is a loop of the film's bonds at that top. The gas is followed in straight lines from the top to the minima on both sides, and may cross the smallest ring well before or after the top, which counts only if that ring is still whole. A larger ring is also named if one was found around the gas at the top. A top's lowest vibration is taken for the one along the path, and is left out. The gas's vibrations are harmonic, with the film held. One whose force constant is negative or under 0.05 eV/Å² is listed as soft, and is raised to that wherever it's used. The film's strain energy is that of its atoms as they stand, with the gas taken away, minus the relaxed film's. Two of the film's atoms count as bonded up to 0.33 Å beyond their covalent radii's sum, but not a metal to a metal, Si or Ge, nor two cations that only share an edge. A bond is listed as broken or made only if their distance also changes by more than 0.5 Å.", "cells_with_a_value": 5, "median_barrier_to_permeation_eV": {"r²SCAN+rVV10": 3.07, "rev-vdW-DF2": 3.02, "PBE0-D3(BJ)": 3.1, "r²SCAN": 3.42}, "methods_with_dispersion_agree_on_that": {"on_the_sign": true, "spread_eV": 0.08, "as_a_percent_of_r²SCAN+rVV10's": 3}, "median_barrier_to_diffusion_eV": {"r²SCAN+rVV10": 2.84, "rev-vdW-DF2": 2.77, "PBE0-D3(BJ)": 2.8, "r²SCAN": 2.86}, "r²SCAN+rVV10's_medians_with_the_gas's_zero-point_energy_eV": {"permeation": 3.1, "diffusion": 2.85}, "rough_permeability": {"about": "By transition-state theory at each cell's highest top alone: (kT/h) × (q_top/q_gas) × exp(−E/kT) × L²/(3V) ÷ RT. E is the barrier to permeation with no zero-point energy, L the path's repeat and V the cell's volume. q_top is the partition function of the gas's vibrations there, less the lowest, and q_gas the free ideal gas's in a unit volume, both from the bottoms of their wells. Every method takes r²SCAN+rVV10's vibrations. For a dilute gas, the flux through a film is this times the difference in pressure, divided by the thickness. It leaves out other paths and tops, tunnelling, the film's own motion and any change in the film on heating. It's therefore uncertain by a power of ten at best, and by many where the barrier is high, the film is cold or the cells differ.", "median_log10_of_mol_per_m_s_Pa": {"25 °C": {"r²SCAN+rVV10": -66.9, "rev-vdW-DF2": -66.0, "PBE0-D3(BJ)": -67.3, "r²SCAN": -72.8}, "200 °C": {"r²SCAN+rVV10": -47.6, "rev-vdW-DF2": -47.0, "PBE0-D3(BJ)": -47.8, "r²SCAN": -51.3}, "400 °C": {"r²SCAN+rVV10": -37.8, "rev-vdW-DF2": -37.4, "PBE0-D3(BJ)": -37.9, "r²SCAN": -40.4}, "900 °C": {"r²SCAN+rVV10": -27.8, "rev-vdW-DF2": -27.6, "PBE0-D3(BJ)": -27.9, "r²SCAN": -29.3}}, "r²SCAN+rVV10's_in_each_cell": {"25 °C": [-81.1, -51.2, -66.9, -62.1, -67.1], "200 °C": [-56.4, -37.6, -47.6, -44.5, -47.7], "400 °C": [-43.9, -30.7, -37.8, -35.6, -37.9], "900 °C": [-31.2, -23.7, -27.8, -26.6, -27.9]}}, "by_cell": {"cell 1": {"search": "The potential tried 73 windows and relaxed 21 hops among 18 sites, in 15,161 force calls. The path repeats after 16.7 Å. DFT was run at 2 of its 5 tops, and at 3 of rival paths.", "highest_top": {"energy_above_the_free_gas_eV": {"r²SCAN+rVV10": 3.94, "rev-vdW-DF2": 3.85, "PBE0-D3(BJ)": 3.94, "r²SCAN": 4.28}, "r²SCAN+rVV10": {"it_is": "a converged saddle", "zero-point_energy_above_the_free_gas's_eV": 0.02, "gas's_wavenumbers_per_cm": [130, 240], "nearest_contacts_Å": "Kr···O 2.59, Kr···O 2.65, Kr···Si 2.74, Kr···Si 2.75, Kr···O 2.83, Kr···O 2.83", "gas's_Bader_charge": 0.02, "from_its_centre_to_the_untouched_film's_nearest_atom_Å": 1.43, "film's_largest_move_Å": "O 1.27", "film's_strain_energy_eV": 2.13, "film's_bonds_changed": "none", "film's_atoms_within_4_Å_of_that_centre": "O -2.28 0.34 -1.19; O 1.52 0.44 2.13; Si -2.15 -1.28 -1.12; Si 2.45 -0.48 1.15; O 1.86 -1.96 0.81; O -1.88 -2.10 0.31; O 2.85 0.30 -0.23; O 1.36 1.61 -2.05; O -1.03 -1.70 -2.19; O -0.96 2.75 -0.55; Si 2.37 1.76 -0.77; Si -2.34 1.88 -0.69; O 1.84 2.52 0.57; O -0.89 -1.46 2.68; Si 1.32 2.06 2.05; O -0.18 2.66 2.12; O 1.33 -2.76 -1.67; Si -1.65 -2.63 1.83; O -3.08 1.81 0.75; Si 2.00 -3.16 -0.26; Si 0.01 -2.86 -2.59; Si 0.50 2.00 -3.38; O -0.41 0.77 -3.88"}}, "barrier_to_diffusion_eV": {"r²SCAN+rVV10": 3.39, "rev-vdW-DF2": 3.17, "PBE0-D3(BJ)": 3.34, "r²SCAN": 3.4}, "the_step_across_that_top_in_r²SCAN+rVV10": {"gas's_move_Å": 7.7, "film's_largest_move_Å": 0.4, "smallest_ring_found_that_the_gas_passes_through": "Si₈O₈", "larger_ring_found_around_the_gas_at_the_top": "Si₉O₉", "top_above_the_minima_on_its_two_sides,_at_the_relaxations'_settings_eV": [3.06, 3.1]}}, "cell 2": {"search": "The potential tried 71 windows and relaxed 10 hops among 16 sites, in 7,359 force calls. The path repeats after 11.6 Å. DFT was run at 3 of its 6 tops, and at 0 of rival paths.", "highest_top": {"energy_above_the_free_gas_eV": {"r²SCAN+rVV10": 2.15, "rev-vdW-DF2": 2.24, "PBE0-D3(BJ)": 2.18, "r²SCAN": 2.47}, "r²SCAN+rVV10": {"it_is": "a converged saddle", "zero-point_energy_above_the_free_gas's_eV": 0.02, "gas's_wavenumbers_per_cm": [130, 200], "nearest_contacts_Å": "Kr···O 2.57, Kr···O 2.74, Kr···O 2.80, Kr···O 2.90, Kr···Si 2.96, Kr···O 3.02", "gas's_Bader_charge": 0.02, "from_its_centre_to_the_untouched_film's_nearest_atom_Å": 1.84, "film's_largest_move_Å": "O 0.78", "film's_strain_energy_eV": 1.11, "film's_bonds_changed": "none", "film's_atoms_within_4_Å_of_that_centre": "O -1.71 -1.25 -1.46; O 1.65 -0.70 2.08; O 1.62 1.93 1.23; O 0.36 2.71 -0.97; Si 2.49 0.58 1.49; O -0.83 1.04 -2.71; O -1.00 -1.68 2.37; Si -2.05 -0.01 -2.44; Si 0.35 -1.02 3.02; Si 0.70 3.10 0.57; Si -1.17 -2.75 -1.52; O 1.71 -1.19 -2.66; O -0.61 -3.35 -0.10; Si -0.63 2.59 -2.25; O 3.51 0.20 0.27; O -0.10 0.43 3.59; O -3.26 0.83 -1.75; O -0.58 3.44 1.55"}}, "barrier_to_diffusion_eV": {"r²SCAN+rVV10": 2.37, "rev-vdW-DF2": 2.34, "PBE0-D3(BJ)": 2.35, "r²SCAN": 2.38}, "the_step_across_that_top_in_r²SCAN+rVV10": {"gas's_move_Å": 3.1, "film's_largest_move_Å": 0.6, "smallest_ring_found_that_the_gas_passes_through": "Si₈O₈", "top_above_the_minima_on_its_two_sides,_at_the_relaxations'_settings_eV": [1.53, 0.4]}}, "cell 3": {"search": "The potential tried 73 windows and relaxed 27 hops among 13 sites, in 17,594 force calls. The path repeats after 11.6 Å. DFT was run at 1 of its 3 tops, and at 6 of rival paths.", "highest_top": {"energy_above_the_free_gas_eV": {"r²SCAN+rVV10": 3.07, "rev-vdW-DF2": 3.12, "PBE0-D3(BJ)": 3.1, "r²SCAN": 3.42}, "r²SCAN+rVV10": {"it_is": "a converged saddle", "zero-point_energy_above_the_free_gas's_eV": 0.02, "gas's_wavenumbers_per_cm": [150, 230], "nearest_contacts_Å": "Kr···O 2.62, Kr···O 2.65, Kr···O 2.65, Kr···Si 2.74, Kr···O 2.75, Kr···O 2.75", "gas's_Bader_charge": 0.03, "from_its_centre_to_the_untouched_film's_nearest_atom_Å": 2.16, "film's_largest_move_Å": "O 0.56", "film's_strain_energy_eV": 1.31, "film's_bonds_changed": "none", "film's_atoms_within_4_Å_of_that_centre": "O 0.45 -1.29 -2.24; O -0.48 -2.60 0.19; O 1.68 1.76 1.05; Si 0.27 2.57 0.91; O -0.28 2.66 -0.64; O -0.68 -1.19 2.39; O -0.91 2.02 1.87; Si 0.14 -2.59 -1.30; O -1.45 0.84 -2.43; O -2.94 0.65 0.83; Si -0.33 -2.68 1.81; Si -0.87 2.35 -2.13; Si -2.49 1.73 1.95; O -3.10 -1.86 0.17; O 3.71 0.12 0.34; O 1.59 -3.23 -1.03; Si 3.27 1.50 1.09; Si 1.61 -1.01 -3.34; O 2.09 0.54 -3.36"}}, "barrier_to_diffusion_eV": {"r²SCAN+rVV10": 2.82, "rev-vdW-DF2": 2.77, "PBE0-D3(BJ)": 2.77, "r²SCAN": 2.84}, "the_step_across_that_top_in_r²SCAN+rVV10": {"gas's_move_Å": 8.4, "film's_largest_move_Å": 0.8, "smallest_ring_found_that_the_gas_passes_through": "Si₉O₉", "top_above_the_minima_on_its_two_sides,_at_the_relaxations'_settings_eV": [1.25, 2.74]}}, "cell 4": {"search": "The potential tried 72 windows and relaxed 22 hops among 18 sites, in 13,129 force calls. The path repeats after 11.7 Å. DFT was run at 1 of its 5 tops, and at 3 of rival paths.", "highest_top": {"energy_above_the_free_gas_eV": {"r²SCAN+rVV10": 2.79, "rev-vdW-DF2": 2.97, "PBE0-D3(BJ)": 2.79, "r²SCAN": 3.11}, "r²SCAN+rVV10": {"it_is": "a converged saddle", "zero-point_energy_above_the_free_gas's_eV": 0.02, "gas's_wavenumbers_per_cm": [150, 220], "nearest_contacts_Å": "Kr···O 2.60, Kr···O 2.71, Kr···Si 2.75, Kr···O 2.82, Kr···O 2.83, Kr···O 2.83", "gas's_Bader_charge": 0.02, "from_its_centre_to_the_untouched_film's_nearest_atom_Å": 1.69, "film's_largest_move_Å": "O 1.03", "film's_strain_energy_eV": 1.3, "part_of_that_which_stays_once_the_film_is_relaxed_without_the_gas_eV": 0.08, "film's_bonds_changed": "none", "film's_atoms_within_4_Å_of_that_centre": "O 0.66 -2.43 -0.64; O 0.74 1.71 1.96; Si -0.23 2.58 0.93; O -1.77 2.12 0.58; O 1.11 -1.55 2.09; O -1.74 1.19 -1.89; O 0.54 2.78 -0.49; Si 0.59 -2.66 0.97; O -0.85 -1.20 -2.51; Si 0.46 -2.06 -2.21; Si -2.69 1.58 -0.64; O -0.94 -3.04 1.36; O 2.20 1.43 -2.26; Si -1.67 0.07 -3.04; O -3.55 0.32 -0.11; O 1.80 -1.42 -2.84; Si 1.69 2.85 -1.63; Si 2.30 1.89 2.37; O 3.34 0.82 1.67"}}, "barrier_to_diffusion_eV": {"r²SCAN+rVV10": 2.84, "rev-vdW-DF2": 2.9, "PBE0-D3(BJ)": 2.8, "r²SCAN": 2.86}, "the_step_across_that_top_in_r²SCAN+rVV10": {"gas's_move_Å": 6.5, "film's_largest_move_Å": 0.8, "smallest_ring_found_that_the_gas_passes_through": "Si₈O₈", "top_above_the_minima_on_its_two_sides,_at_the_relaxations'_settings_eV": [1.13, 2.87]}}, "cell 5": {"search": "The potential tried 71 windows and relaxed 15 hops among 16 sites, in 12,958 force calls. The path repeats after 11.8 Å. DFT was run at 4 of its 5 tops, and at 0 of rival paths.", "highest_top": {"energy_above_the_free_gas_eV": {"r²SCAN+rVV10": 3.08, "rev-vdW-DF2": 3.02, "PBE0-D3(BJ)": 3.17, "r²SCAN": 3.44}, "r²SCAN+rVV10": {"it_is": "a converged saddle", "zero-point_energy_above_the_free_gas's_eV": 0.02, "gas's_wavenumbers_per_cm": [170, 220], "nearest_contacts_Å": "Kr···O 2.63, Kr···O 2.63, Kr···O 2.67, Kr···O 2.80, Kr···O 2.85, Kr···Si 2.98", "gas's_Bader_charge": 0.01, "from_its_centre_to_the_untouched_film's_nearest_atom_Å": 1.91, "film's_largest_move_Å": "O 0.75", "film's_strain_energy_eV": 1.44, "film's_bonds_changed": "none", "film's_atoms_within_4_Å_of_that_centre": "O -1.07 -2.31 0.69; O -0.17 2.37 -1.14; O 1.77 1.89 0.66; O 1.45 -1.66 1.72; O -2.03 -1.07 -1.69; Si -0.04 -2.25 1.95; O -2.58 1.54 -0.05; O 2.98 -0.58 -0.11; Si -1.77 2.20 -1.29; Si -1.92 -2.36 -0.71; O 0.19 -0.44 -3.12; Si 1.06 2.96 -0.34; Si 3.07 0.91 0.55; Si -1.43 -0.22 -2.94; Si 2.58 -1.98 0.63; O -0.50 -1.22 3.14; O -1.90 1.29 -2.60; O 1.90 -3.01 -0.41; O 1.33 0.81 3.50"}}, "barrier_to_diffusion_eV": {"r²SCAN+rVV10": 2.86, "rev-vdW-DF2": 2.62, "PBE0-D3(BJ)": 2.88, "r²SCAN": 2.88}, "the_step_across_that_top_in_r²SCAN+rVV10": {"gas's_move_Å": 4.5, "film's_largest_move_Å": 0.9, "smallest_ring_found_that_the_gas_passes_through": "Si₇O₇", "top_above_the_minima_on_its_two_sides,_at_the_relaxations'_settings_eV": [1.6, 1.58]}}}, "run_times": ["r²SCAN+rVV10 relaxation and vibrations of the free gas, in VASP (1 atoms): 47 s on 16 vCPUs (AMD EPYC).", "single points in r²SCAN+rVV10, then rev-vdW-DF2, then r²SCAN, then PBE0-D3(BJ), in VASP, 16 runs (1 to 121 atoms): 177 to 2,101 s each on 16 vCPUs (AMD EPYC, Intel Xeon).", "r²SCAN+rVV10 relaxation of the film alone, in VASP, 11 runs (120 atoms): 204 to 684 s each on 16 vCPUs (AMD EPYC, Intel Xeon).", "the search for sites and paths with the learned potential PET-MAD-S 1.6, 5 runs (121 atoms): 1,530 to 3,975 s each on 16 vCPUs (AMD EPYC, Intel Xeon).", "r²SCAN+rVV10 relaxation of the gas at a site, in VASP, 10 runs (121 atoms): 159 to 321 s each on 16 vCPUs (AMD EPYC, Intel Xeon).", "r²SCAN+rVV10 search for the saddle at a top, in VASP, 23 runs (121 atoms): 347 to 1,024 s each on 16 vCPUs (AMD EPYC, Intel Xeon).", "r²SCAN+rVV10 relaxations from both sides of the highest top, in VASP, 5 runs (121 atoms): 1,090 to 3,001 s each on 16 vCPUs (AMD EPYC).", "single points in r²SCAN+rVV10, in VASP, 10 runs (120 atoms): 230 to 603 s each on 16 vCPUs (AMD EPYC, Intel Xeon).", "r²SCAN+rVV10 vibrations of the gas in the held film, in VASP, 10 runs (121 atoms): 423 to 824 s each on 16 vCPUs (AMD EPYC, Intel Xeon)."]}